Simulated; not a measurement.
{"title": "A matched pair for the selective deposition of La₂O₃: LaCp₃, with BuSH as the inhibitor, on TiN(100) and on Si₃N₄", "precursor": "LaCp₃ [tris(cyclopentadienyl)lanthanum]", "inhibitor": "BuSH [butanethiol]", "co-reactant": "H₂O [water]", "series": ["Selective deposition: each precursor, after BuSH [butanethiol], on two surfaces. The first is bare TiN(100), and the second is amorphous Si₃N₄ with 4.3 NH₂ and 4.3 NH per nm²"], "method": "Plane-wave PAW DFT, on periodic slabs. Learned potentials quenched any glass and proposed the poses and paths, and r²SCAN+rVV10 refined the lowest, so it gives the structures, bond lengths and charges. The other functionals' energies are single points on those structures, with hybrids only where the slab has a gap. A lower pose or path may exist, and only a few sorts of first reaction were searched. On a layer those were up to three sorts at what is left of the surface, and one attack on the inhibitor.", "known_errors": "Such calculations failed our test of whether they predict a measured selectivity. A kinetic rule, which we fixed beforehand, turned their energies into a call of growth on one surface, on the other, or with no selectivity. It was right for 22 of 50 published cases (44%), where always saying “no selectivity” is right for 25. Of the 25 selective cases it got 6 and had 3 backwards, and it called 9 of the other 25 selective. Where all the functionals agreed it was right for 19 of 38. On 24 further cases it got 11, as does that same guess. This tests the slabs, the energies and that rule together, and says nothing of any one energy's accuracy. The simpler comparisons of rates that are given here weren't tested themselves, and neither they nor the methods' agreement should be read as a forecast of whether or where a film grows. Each surface is one small, ideal patch, which is taken to stay as it is. A rate is that of the most reactive site that was found, however scarce, so a face with few such sites can seem as reactive as one with many. Steps, grain boundaries, dirt, later reactions, the precursor's decomposition in the gas and the growth of nuclei are left out, so a ratio of first steps' rates isn't a film's selectivity. This method's transition states missed our check against measurements: r²SCAN+rVV10 put 18 of 19, mostly of small molecules on silicon and metals, lower against the gas than experiments do, and was off by 0.38 eV on average (76% of their mean size, or 3.7 decades in a rate at 250 °C), and rev-vdW-DF2 by 0.30 eV (59%). A second check judged r²SCAN+rVV10's mean errors by pass marks that we fixed beforehand. Its measurements are mostly of small molecules, and its desorptions mostly of weakly bound ones, near 200 K. The 55 free-energy barriers to desorption from metals were 22% off, mostly too high, which passes, but is no better than guessing one value for all (rev-vdW-DF2 was 30% off, mostly too low, and misses). Without Au and Ag r²SCAN+rVV10's error is 32%, which would miss. The 31 on bare oxides and graphite were 18% off, which passes (rev-vdW-DF2 was 29% off, and misses). The 20 prefactors of desorption were 1.5 decades off, mostly too high, which only just passes, but is no better than guessing one value for all. The 16 free-energy barriers to a first reaction on metals were 26% off, mostly too low, which misses (rev-vdW-DF2 was 26% off, mostly too low, and misses). The 14 free-energy barriers to a layer's decomposition on metals were 51% off, mostly too high, which misses, and is no better than guessing one value for all (rev-vdW-DF2 was 50% off, and misses). The worst was four times too high, in a perfect layer that left its fragments no free site, and 3 more layers gave no value. The 10 chances that a precursor reacts at a collision were 4.2 decades off, too high in 8, which misses, and is no better than guessing one value for all (rev-vdW-DF2 was 4.0 decades off, too high in 8, and misses). About half of those references are our estimates from the dose that saturates a face, whereas the calculation is for its best site. The 12 chances that H₂ or CH₄ reacts at a collision with a metal were 1.6 decades off, too high in 12, which passes (rev-vdW-DF2 was 1.0 decades off, too high in 10, and passes). The 43 full layers' densities were 27% off, which misses. On metals the outcome was right for 42 of 43 molecules that react on heating, and 18 of 27 that leave whole, which misses. Another 5 of its slowest cases hadn't ended. No rate was checked for a precursor of Mo, Ru or Hf, on a native oxide, or for any precursor on a layer. The Si₃N₄ slab isn't in its lowest form. The values here count from the slab as it was prepared, unless they say otherwise.", "definitions": "Energies are electronic ones, in eV, with no zero-point term. A binding energy, a top and a reaction energy count from the surface and the molecule apart, and are negative where they lie lower. A reaction's top is its highest saddle, or what stands in for one, and its products may lie higher still. Its barrier is that top above the whole molecule's bound state, as it's given. No barrier was searched between that state and the gas or a path's start, so the desorption barrier is taken as the binding's size. A reaction's values are those of the site where its path was followed, and its product may lie lower at another. A table of the fastest reaction's rates takes each method's own fastest at each temperature. But on a layer each reaction's way in from the gas was followed too, and gives the top where it's the harder step. A layer's loss counts from the intact layer, with any co-reactant apart. It's that of one of the better-held molecules, so a weaker one may go sooner, and the last ones later. A method that has no value for it is given r²SCAN+rVV10's in the fates. Those and the uptakes are a freshly dosed layer's, before any co-reactant. A star marks what is bound to the surface, and ·H a molecule or ligand that has taken up a hydrogen.", "rates": {"about": "Rates are by transition-state theory, from each named method's energies on r²SCAN+rVV10's structures, with a value for each temperature. The spread is the range of the methods' logarithms. rev-vdW-DF2 and optB88-vdW are close kin, so their agreement shows little. Gases are ideal, with their translation, rigid rotation, symmetry number and spin. Calculated vibrations are r²SCAN+rVV10's harmonic ones, of the whole molecule and of the surface's light atoms that it engages. A small imaginary one counts as real, and any under 50 cm⁻¹ is raised to that. Estimated vibrations come from a rule of ours, which turns a gas's rigid motions into soft vibrations and is fitted to calculated ones, so their prefactors are only typical ones. On 919 calculated states, most of them outside that fit, it misses the free energy's thermal part by 12% on average (about 13-fold in a rate at 280 °C), and by far more with bulky ligands, so it's shifted to match a like calculated state where there is one. For a bulky precursor that is bonded or reacting on an insulator's layer, that shift instead comes from fits of ours to how tightly its structure is held, made on about 4,000 calculated states. With each face left out in turn, they miss those states' thermal part by 5% on average (about threefold in a rate at 250 °C). They're less sure in the most crowded states, and at a top that is no saddle. On a conductor's layer the same fits are used, and are less sure, since they were made on insulators. They're corrected there by half of their mean miss on the clean face, for that precursor or else for others. Every site is taken to cover 0.2 nm², to match the calculated one, to ignore its neighbours and to trap each molecule that strikes it while it's empty. Desorption follows from that by detailed balance. “At once” marks a constant over kT/h, about 10¹³ s⁻¹, where this theory fails and no spread is given. A reaction's rate is how fast an unreacted site is converted for good, if that were its only reaction. A product can fall back until its by-product leaves, or until a further step uses it up, which is assumed to take a second. Only the time that a site spends unreacted is counted, so a rate can exceed that step's. A layer's group that leaves as a molecule counts as lost only once it's in the gas. An H atom that splits off an arriving molecule on a metal is assumed not to return. The rate includes the wait for a molecule, so it can't exceed the collisions, and methods that all reach that limit may still differ on the barrier. Tunnelling, other conformers and a weakly bound molecule's free gliding are left out, so the spread isn't the whole error. These are single steps on an ideal face, and not rates of growth.", "celsius": [150, 250, 350], "pressures_Pa": {"precursor": 10, "inhibitor": 100, "co-reactant": 100}}, "surfaces": {"TiN(100)": {"is": "bare TiN(100)", "work_function_eV": {"r²SCAN+rVV10": 2.79}}, "Si₃N₄": {"is": "amorphous Si₃N₄ with 4.3 NH₂ and 4.3 NH per nm²", "note": "This is one patch of 1.2 nm² of one glass, whose sites differ from each other and from other patches'. Its top has tetrahedra that share an edge, which may be unusually reactive.", "slab's_band_edges_from_the_vacuum_eV": {"r²SCAN+rVV10": {"highest_filled": -4.53, "lowest_empty": -0.76}, "HSE06-D3(BJ)": {"highest_filled": -5.15, "lowest_empty": -0.75}}}}, "precursor_on_the_clean_surfaces": {"TiN(100)": {"cell": "1.16 nm², 104 atoms before the gas, 3×3 k-points and 510 eV", "whole_molecule": {"held_by": "1 bond between its La and the face's N", "shortest_distances_Å": {"its La to the face's N": 3.14}, "bader_charge_of_the_bound_molecule_e": -0.13, "binding_energy_eV": {"r²SCAN+rVV10": -1.31, "rev-vdW-DF2": -1.02, "optB88-vdW": -1.3, "spread": "0.29 eV (22%)"}, "vibrations": "calculated", "desorption": {"log10_prefactor_per_second_at_250_C": 18.5, "log10_rate_constant_per_second": {"r²SCAN+rVV10": [4.1, 6.9, 8.7], "rev-vdW-DF2": [7.6, 9.7, 11.1], "optB88-vdW": [4.2, 7.0, 8.8], "spread": [3.5, 2.8, 2.4]}}}, "fastest_reaction_by_r²SCAN+rVV10_at_250_C": {"equation": "LaCp₃ → C₁₅H₁₄La* + H*, by C–H scission, on the face's metal atoms", "doubts": ["Some of these results are doubtful; see the notes after them."], "sort": "scission of one of its C–H bonds on the face's metal atoms", "lengths_at_its_top_Å": {"C–H, parting": 1.46}, "bader_charge_of_the_gas's_atoms_at_its_end_e": -1.18, "reaction_energy_eV": {"r²SCAN+rVV10": -1.32, "rev-vdW-DF2": -0.83, "optB88-vdW": -1.23, "spread": "0.49 eV (37%)"}, "vibrations": "calculated", "log10_prefactor_per_second_at_250_C": 13.6, "notes_on_the_results": {"doubts": ["By r²SCAN+rVV10 at 250 °C its H could return within a second, so its rate holds only if that H is carried off."]}}, "other_reactions": [{"equation": "LaCp₃ → La(C₅H₅)₂* + C₅H₅*", "doubts": ["Some of these results are doubtful; see the notes after them."], "r²SCAN+rVV10": {"reaction_energy_eV": -1.05}, "notes_on_the_results": {"doubts": ["At 250 °C its product mostly falls back.", "On its path the molecule comes near its periodic image, so the values include that contact."]}}, {"equation": "LaCp₃ → C₁₅H₁₄La* + H*, by C–H scission, with the H going to the face's N", "r²SCAN+rVV10": {"reaction_energy_eV": -0.58}, "notes_on_the_results": {"doubts": ["At 250 °C its product mostly falls back."]}}]}, "Si₃N₄": {"cell": "1.16 nm², 105 atoms before the gas, 1×1 k-points and 510 eV", "whole_molecule": {"held_by": "1 bond between its La and the face's N", "shortest_distances_Å": {"its La to the face's N": 2.73}, "its_most_stretched_bond": "La–C, by 3%", "bader_charge_of_the_bound_molecule_e": -0.05, "binding_energy_eV": {"r²SCAN+rVV10": -1.56, "rev-vdW-DF2": -1.41, "optB88-vdW": -1.74, "HSE06-D3(BJ)": -1.73, "ωB97M-V": -1.69, "spread": "0.33 eV (21%)"}, "vibrations": "calculated", "desorption": {"log10_prefactor_per_second_at_250_C": 18.8, "log10_rate_constant_per_second": {"r²SCAN+rVV10": [1.7, 4.9, 7.2], "rev-vdW-DF2": [3.3, 6.3, 8.3], "optB88-vdW": [-0.6, 3.2, 5.7], "HSE06-D3(BJ)": [-0.5, 3.2, 5.7], "ωB97M-V": [0.1, 3.7, 6.1], "spread": [3.9, 3.1, 2.6]}}}, "fastest_reaction_by_r²SCAN+rVV10_at_250_C": {"equation": "N–H* + LaCp₃ → N–La(C₅H₅)₂* + CpH", "doubts": ["Some of these results are doubtful; see the notes after them."], "sort": "exchange of its C₅H₅ with the face's N–H", "lengths_at_its_top_Å": {"N–H, parting": 1.49, "H–C, forming": 1.29, "La–N, forming": 2.52}, "reaction_energy_with_the_by_product_in_the_gas_eV": {"r²SCAN+rVV10": -0.22, "rev-vdW-DF2": -0.24, "optB88-vdW": -0.46, "HSE06-D3(BJ)": -0.5, "ωB97M-V": -0.34, "spread": "0.28 eV (127%)"}, "desorption_barrier_of_the_by_product_eV": {"r²SCAN+rVV10": 0.58, "rev-vdW-DF2": 0.49, "optB88-vdW": 0.65, "HSE06-D3(BJ)": 0.55, "ωB97M-V": 0.64, "spread": "0.16 eV (28%)"}, "vibrations": "calculated", "log10_prefactor_per_second_at_250_C": 13.3, "notes_on_the_results": {"doubts": ["On its path the molecule comes near its periodic image, so the values include that contact."]}}}}, "inhibitor_on_the_clean_surfaces": {"TiN(100)": {"cell": "1.16 nm², 104 atoms before the gas, 3×3 k-points and 510 eV", "whole_molecule": {"held_by": "1 bond between its S and the face's Ti", "shortest_distances_Å": {"its S to the face's Ti": 2.68}, "bader_charge_of_the_bound_molecule_e": -0.04, "binding_energy_eV": {"r²SCAN+rVV10": -1.06, "rev-vdW-DF2": -0.93, "optB88-vdW": -1.07, "spread": "0.14 eV (13%)"}, "vibrations": "calculated", "desorption": {"log10_prefactor_per_second_at_250_C": 17.6, "log10_rate_constant_per_second": {"r²SCAN+rVV10": [6.0, 8.3, 9.8], "rev-vdW-DF2": [7.6, 9.6, 10.8], "optB88-vdW": [5.9, 8.2, 9.7], "spread": [1.7, 1.4, 1.1]}}}, "fastest_reaction_by_r²SCAN+rVV10_at_250_C": {"equation": "BuSH → SBu* + H*, by S–H scission, with the H going to the face's N", "doubts": ["Some of these results are doubtful; see the notes after them."], "sort": "scission of its S–H bond at the face's N", "lengths_at_its_top_Å": {"S–H, parting": 1.55, "H–N, forming": 1.45}, "bader_charge_of_the_gas's_atoms_at_its_end_e": -0.27, "vibrations": "calculated and estimated", "log10_prefactor_per_second_at_250_C": 13.4, "notes_on_the_results": {"doubts": ["By r²SCAN+rVV10 at 250 °C its H could return within a second, so its rate holds only if that H is carried off."]}}, "other_reactions": [{"equation": "BuSH → SBu* + H*, by S–H scission, on the face's metal atoms"}, {"equation": "BuSH → SH* + C₄H₉*"}]}, "Si₃N₄": {"cell": "1.16 nm², 105 atoms before the gas, 1×1 k-points and 510 eV", "whole_molecule": {"held_by": "1 hydrogen bond between its H and the face's N and 1 hydrogen bond between its S and the face's H", "shortest_distances_Å": {"its H to the face's N": 2.03, "its S to the face's H": 2.5}, "bader_charge_of_the_bound_molecule_e": -0.04, "binding_energy_eV": {"r²SCAN+rVV10": -0.77, "rev-vdW-DF2": -0.71, "optB88-vdW": -0.87, "HSE06-D3(BJ)": -0.88, "ωB97M-V": -0.77, "spread": "0.17 eV (22%)"}, "vibrations": "calculated", "desorption": {"log10_prefactor_per_second_at_250_C": 17.4, "log10_rate_constant_per_second": {"r²SCAN+rVV10": [9.4, 10.9, 11.9], "rev-vdW-DF2": [10.1, 11.5, 12.4], "optB88-vdW": [8.2, 9.9, 11.1], "HSE06-D3(BJ)": [8.0, 9.8, 11.0], "ωB97M-V": [9.4, 10.9, 11.9], "spread": [2.1, 1.7, 1.4]}}}, "fastest_reaction_by_r²SCAN+rVV10_at_250_C": {"equation": "NH₂* + BuSH → SBu* + NH₃", "sort": "condensation of its S–H with the face's N–H group", "lengths_at_its_top_Å": {"S–H, parting": 2.42, "H–N, forming": 1.02, "Si–S, forming": 2.84}, "reaction_energy_with_the_by_product_in_the_gas_eV": {"r²SCAN+rVV10": -0.19, "rev-vdW-DF2": -0.22, "optB88-vdW": -0.29, "HSE06-D3(BJ)": -0.34, "ωB97M-V": -0.2, "spread": "0.15 eV (79%)"}, "the_same_with_the_product_settled_to_a_lower_form_which_the_rates_do_not_use_eV": {"r²SCAN+rVV10": -0.32, "rev-vdW-DF2": -0.33, "optB88-vdW": -0.42, "HSE06-D3(BJ)": -0.46, "ωB97M-V": -0.36, "spread": "0.14 eV (44%)"}, "desorption_barrier_of_the_by_product_eV": {"r²SCAN+rVV10": 0.54, "rev-vdW-DF2": 0.51, "optB88-vdW": 0.57, "HSE06-D3(BJ)": 0.56, "ωB97M-V": 0.55, "spread": "0.06 eV (11%)"}, "vibrations": "calculated", "log10_prefactor_per_second_at_250_C": 11.6}, "other_reactions": [{"equation": "BuSH → SBu* + H*, by S–H scission, opening one of the face's Si–N bonds", "notes_on_the_results": {"doubts": ["At 250 °C its product mostly falls back."]}}]}}, "inhibitor_layers": {"TiN(100)": {"form": "a layer of C₄H₉S from BuSH, held by S–Ti bonds (BuSH → C₄H₉S* + ½ H₂)", "doubts": ["Some of these results are doubtful; see the notes after them."], "molecules_in_the_cell": 10, "molecules_per_nm2": 5.6, "height_Å": 7.6, "bonds_to_the_face": {"S–Ti": {"for_each_molecule": 1.8, "mean_Å": 2.59}}, "share_of_the_face_hidden_from_above": 1.0, "widest_opening_from_above_Å": 0.1, "widest_opening_with_one_missing_Å": 0.3, "energy_of_adding_the_first_eV": {"r²SCAN+rVV10": -1.57, "rev-vdW-DF2": -1.33, "optB88-vdW": -1.49, "spread": "0.24 eV (15%)"}, "loss_by_heat": {"equation": "C₄H₉S* → C₄H₉* + S*", "doubts": ["Like thiolates on this face pass their alkyl to a neighbour's S, over far lower tops. No such path was calculated here, so the layer may go sooner than this.", "Some of these results are doubtful; see the notes after them."], "reaction_energy_eV": {"r²SCAN+rVV10": 2.25, "rev-vdW-DF2": 2.47, "optB88-vdW": 2.38, "spread": "0.22 eV (10%)"}, "vibrations": "calculated and estimated", "notes_on_the_results": {"doubts": ["By r²SCAN+rVV10 at 250 °C its product mostly falls back, so its rate of crossing is an upper limit on its decomposing by this path.", "A stretch of its way has no located saddle, and a higher one may lie there.", "In C₄H₉S* → C₄H₉* + S* nothing was followed to the gas. Its products lie where the path ended, which may be far above their lowest places. So the molecule may decompose nearly as fast as it crosses that top.", "The layer is crowded, in that its weakest molecule gains up to 0.6 eV less than a lone one in r²SCAN+rVV10. Any one molecule's loss can relieve that, so a fast loss may only thin the layer."]}}, "loss_by_H₂O": {"equation": "C₄H₉S* + H₂O → BuSH + OH*", "doubts": ["Some of these results are doubtful; see the notes after them."], "reaction_energy_with_the_by_product_in_the_gas_eV": {"r²SCAN+rVV10": 0.36, "rev-vdW-DF2": 0.4, "optB88-vdW": 0.53, "spread": "0.17 eV (47%)"}, "vibrations": "calculated", "log10_rate_per_molecule_per_second": {"r²SCAN+rVV10": [4.9], "rev-vdW-DF2": [4.6, 4.9, 4.6], "optB88-vdW": [3.1, 4.0, 4.5]}, "notes_on_the_results": {"doubts": ["This is of H₂O's binding. The face has rearranged under the bound molecule, in that 1 of its Ti–S bonds parted. The binding includes that, and no barrier to it was searched for.", "The layer is crowded, in that its weakest molecule gains up to 0.6 eV less than a lone one in r²SCAN+rVV10. Any one molecule's loss can relieve that, so a fast loss may only thin the layer."]}}, "notes_on_the_results": {"doubts": ["The program warned of the cell with 8 molecules (density in vacuum).", "The program warned of the cell with 10 molecules (density in vacuum).", "The program warned of the cell with 11 molecules (density in vacuum)."]}}, "Si₃N₄": {"height_Å": 4.0, "bonds_to_the_face": {"S–Si": {"for_each_molecule": 1.0, "mean_Å": 2.16}}, "share_of_the_face_hidden_from_above": 0.75, "widest_opening_with_one_missing_Å": 5.9, "face's_protons_left_in_the_cell": {"N–H": 9}, "energy_of_adding_the_first_eV": {"r²SCAN+rVV10": -0.42, "rev-vdW-DF2": -0.42, "optB88-vdW": -0.54, "HSE06-D3(BJ)": -0.61, "ωB97M-V": -0.45, "spread": "0.19 eV (45%)"}, "notes_on_the_results": {"doubts": ["By r²SCAN+rVV10 this form wouldn't be taken up in 100 s at 100 Pa and then stay for a second, between 100 and 300 °C, so the layer may not form."]}}}, "precursor_on_a_full_layer": {"TiN(100)": {"cell": "1.78 nm², with 300 atoms in the slab and its layer, 2×2 k-points and a cutoff of 510 eV", "not_searched": ["The clean face's reaction LaCp₃ → C₁₅H₁₄La* + H*, by C–H scission, with the H going to the face's N wasn't searched here."], "whole_molecule": {"held_by": "no bond or hydrogen bond, going by distances", "shortest_distances_Å": {"its La to an inhibitor's H": 2.83}, "height_of_its_La_above_the_undisturbed_layer's_highest_heavy_atom_Å": 3.3, "bader_charge_of_the_bound_molecule_e": 0.0, "binding_energy_eV": {"r²SCAN+rVV10": -0.72, "rev-vdW-DF2": -0.62, "optB88-vdW": -0.9, "spread": "0.28 eV (39%)"}, "vibrations": "estimated", "desorption": {"log10_prefactor_per_second_at_250_C": 17.6, "log10_rate_constant_per_second": {"r²SCAN+rVV10": [10.3, 11.7, 12.6], "rev-vdW-DF2": [11.5, 12.7, "at once"], "optB88-vdW": [8.1, 10.0, 11.2], "spread": [3.4, 2.7, null]}}}, "notes_on_the_results": {"doubts": ["The search met a form of the layer that lies 0.61 eV below the one that it was given, and its energies count from that."]}}, "Si₃N₄": "It wasn't calculated, since this layer isn't shown to stay at any of these temperatures, by any of the methods."}, "precursor_on_a_layer_with_one_molecule_missing": {"TiN(100)": {"cell": "1.78 nm², with 286 atoms in the slab and its layer, 2×2 k-points and a cutoff of 510 eV", "not_searched": ["The clean face's reaction LaCp₃ → C₁₅H₁₄La* + H*, by C–H scission, with the H going to the face's N wasn't searched here."], "whole_molecule": {"held_by": "bonding of its La to an inhibitor's C", "shortest_distances_Å": {"its La to an inhibitor's C": 3.2}, "height_of_its_La_above_the_undisturbed_layer's_highest_heavy_atom_Å": 2.5, "bader_charge_of_the_bound_molecule_e": 0.0, "binding_energy_eV": {"r²SCAN+rVV10": -0.83, "rev-vdW-DF2": -0.73, "optB88-vdW": -1.04, "spread": "0.31 eV (37%)"}, "vibrations": "estimated", "desorption": {"log10_prefactor_per_second_at_250_C": 18.4, "log10_rate_constant_per_second": {"r²SCAN+rVV10": [9.5, 11.3, 12.4], "rev-vdW-DF2": [10.6, 12.2, "at once"], "optB88-vdW": [7.0, 9.2, 10.7], "spread": [3.6, 3.0, null]}}}, "notes_on_the_results": {"doubts": ["The search met a form of the layer that lies 0.19 eV below the one that it was given, and its energies count from that."]}}, "Si₃N₄": "It wasn't calculated, since this layer isn't shown to stay at any of these temperatures, by any of the methods."}, "comparison": {"about": "These are calculated steps on ideal slabs, and no forecast of whether or where a film grows, even where the methods agree. A rule that we built on such steps called 22 of 50 published cases of selective deposition rightly (44%), where always saying “no selectivity” gets 25. What follows comes from the same states as the rates above. The precursor's uptake is how often an empty site gains it for at least a second. Where the bound molecule stays that long, every collision is assumed to count, less any that a calculated saddle before that state turns back. Otherwise it's the collisions times the chance of its likeliest reaction that leaves its central atom there. It has a range where a product can fall back or carry that atom off, or where the whole molecule, if it ignored its neighbours, would fill most sites but leaves within a second, as the further step that uses that state up takes a second or no time. Where r²SCAN+rVV10 has a by-product leave within that second, its calculated exit is the further step, and gives no range. By our own criterion the inhibitor stays where a lone molecule takes the layer's form within 100 s at 100 Pa, and then can't return to the gas within a second. A form that loses an H to a metal, or an acidic one to a bare metallic nitride's N or a metal's adsorbed O (whose hop to the metal is assumed), stays instead unless it's over 0.2 eV uphill in free energy, with that H adsorbed or gone as H₂ at 0.1 Pa, and always where we lack the H's energy. The layer is then taken to be complete, unless heat removes one of its molecules, or takes one over the top of a scission on a metal (other than a β hydrogen's), within a second, which may only thin it, and the precursor then has no rate. Nor has it where a form that wouldn't last crosses such a top, or loses one of two fragments other than H, sooner than it returns to the gas. Otherwise, where no form stays the surface is taken to be clean, though a few molecules may still break there, and where only another form does, whose layer wasn't calculated, the precursor has no rate. A layer is full by our own cut-off on what a further molecule gains, and a missing molecule's site is as it was before the inhibitor came. Further bonds, cross-links and reactions of a molecule's leftover ligands are left out, and only a few sorts of loss were searched. A form that has given off a by-product is assumed not to return, though on a hydroxylated oxide it might, by taking a neighbouring OH's proton.", "the_inhibitor's_fate": {"TiN(100)": {"note": "These leave out a possible way of decomposing, which wasn't searched.", "r²SCAN+rVV10": ["stays", "stays", "stays"], "rev-vdW-DF2": ["stays", "stays", "stays"], "optB88-vdW": ["stays", "stays", "stays"]}, "Si₃N₄": {"r²SCAN+rVV10": ["reacts too slowly to stay", "reacts too slowly to stay", "reacts too slowly to stay"], "rev-vdW-DF2": ["reacts too slowly to stay", "reacts too slowly to stay", "reacts too slowly to stay"], "optB88-vdW": ["reacts too slowly to stay", "reacts too slowly to stay", "reacts too slowly to stay"], "HSE06-D3(BJ)": ["reacts too slowly to stay", "reacts too slowly to stay", "reacts too slowly to stay"], "ωB97M-V": ["reacts too slowly to stay", "reacts too slowly to stay", "reacts too slowly to stay"]}}, "log10_of_the_precursor's_uptake_on_TiN(100)_over_that_on_Si₃N₄": {"without the inhibitor": {"r²SCAN+rVV10": ["-2.3 to 0.0", "-2.4 to 0.4", "-2.1 to 1.1"], "rev-vdW-DF2": ["-6.1 to 0.2", "-5.1 to 0.8", "-4.2 to 1.1"], "optB88-vdW": ["-2.8 to 0.0", "-3.2 to 0.0", "-3.4 to 0.0"], "spread": [3.8, 2.7, 2.1]}}, "at_250_C": {"the inhibitor": "By r²SCAN+rVV10, on TiN(100) the inhibitor stays, and on Si₃N₄ it reacts too slowly to stay. On TiN(100) the layer's form lasts only if the H that it loses is carried off. On TiN(100) H₂O removes a better-held molecule of the layer in about 10^-5 s (C₄H₉S* + H₂O → BuSH + OH*, +0.4 eV), which may only thin it, as it's crowded. What that leaves can differ from the calculated gap. On TiN(100) the layer may decompose far sooner than calculated, by a scission that wasn't searched. On Si₃N₄ the inhibitor would react in about 10^4.7 s, so a longer dose or a slightly lower barrier would leave some of it.", "without the inhibitor": "By r²SCAN+rVV10, on TiN(100) the precursor is taken up by reacting (LaCp₃ → C₁₅H₁₄La* + H*, by C–H scission, on the face's metal atoms), at about 10^1 s⁻¹, or at about 10^4 s⁻¹ if the product of another path (LaCp₃ → La(C₅H₅)₂* + C₅H₅*), which can fall back, is used up at once. On TiN(100) that holds only if the H that it loses doesn't return. On Si₃N₄ the precursor is taken up by reacting (N–H* + LaCp₃ → N–La(C₅H₅)₂* + CpH), at about 10^4 s⁻¹. Its calculated uptake is left undecided between the two by all 3 methods. It's over 1 s⁻¹ on both by r²SCAN+rVV10 and optB88-vdW."}}, "run_times": {"about": "Measured hours of all the calculations that this pair draws on, most of which other records share. A card is a GPU.", "programs": ["dft", "dft", "PET-MAD-S 1.6.0", "simple-dftd3 1.7"], "r²SCAN+rVV10": {"core_hours": 2506.75}, "rev-vdW-DF2": {"core_hours": 209.38}, "optB88-vdW": {"core_hours": 301.21}, "HSE06-D3(BJ)": {"core_hours": 5.16, "card_hours": 0.07}, "ωB97M-V": {"core_hours": 28.57, "card_hours": 0.12}, "searches, and other runs": {"core_hours": 1183.77, "card_hours": 0.21}}}